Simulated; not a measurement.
{"formula": "CdZn4Te4S", "space_group": "Imm2", "property": "point defect", "of": {"defect": "Li on Zn's site", "site": ["Zn", "4d", 0, 0.4078, 0.0528]}, "method": {"name": "r²SCAN+rVV10 supercell at one k-point, searched from several starting structures in PBEsol, corrected for its size, and set against HSE06's band edges", "program": "VASP 6.6.1, with our DFT code for the band edges and the permittivity, and pydefect 0.10.1 for the correction", "known_error": "Twenty-four acceptors' levels were 0.26 eV from measured ones on average, and mostly too deep; formation energies were 0.5 eV off for Schottky and Frenkel pairs, nearly all in halides, and a like calculation of neutral oxygen vacancies was 0.8 eV off."}, "notes": ["Charges from +1 to −1 were calculated, in a supercell of 50 atoms whose images lie 10.5 Å apart. There, at one mean-value k-point, away from Γ, VASP relaxed eleven defect structures with PBEsol, and then, with r²SCAN+rVV10, the best at each charge that the defect held. A relaxation stops, often at its first step in the second functional, once it is predicted to gain under 4 meV more in the first or 8 meV in the second, and that gain is counted. One that runs out of steps may have up to 50 meV left. The size correction (after Kumagai and Oba) uses a static permittivity of 10.2 to 10.3 by axis. Of two sites it is on the one that is lowest at a charge of −1, by 0.12 eV in PBEsol. Its other charges were started only there, and on another site its levels may differ.", "Only the nearest neighbours are listed, so longer bonds may be left out.", "The remaining notes are on the crystal's structure and ground state.", "The gap in r²SCAN+rVV10 is typically 20 to 30% too narrow, by our tests.", "With spin–orbit coupling a gap in r²SCAN+rVV10 is usually too narrow, so it needn't be nearer the real one than the gap without."], "caution": "Some of these results are doubtful; see the notes after them.", "structure": {"cell": {"a": 4.276, "b": 21.19, "c": 6.039}, "sites": [["Cd", "2a", 0, 0, 0], ["Zn", "4d", 0, 0.2031, 0.0543], ["Zn", "4d", 0, 0.4078, 0.0528], ["Te", "4d", 0, 0.1009, 0.3018], ["Te", "4d", 0, 0.3045, 0.3023], ["S", "2b", 0, 0.5, 0.2638]], "relaxed_in": "r²SCAN+rVV10", "starting_structure": "a calculated one, made by putting other elements into a structure from the Materials Project or the Crystallography Open Database and relaxing it with the learned potential PET-OMat"}, "values": {"host_band_gap_eV": 2.01, "stable_charges": [0, -1], "transition_levels": [{"charges": "0/-1", "above_valence_band_eV": 0.05, "below_conduction_band_eV": 1.97, "kind": "shallow acceptor"}], "formation_energy_with_fermi_level_at_valence_band_top_eV": {"0": 0.93, "-1": 0.98}, "formation_energy_with_fermi_level_in_mid_gap_eV": -0.03, "growth_for_these_energies": {"favours_the_defect": "most", "chemical_potentials_from_elements_at_0_K_eV": {"Li": -1.83, "Zn": -1.07}, "in_equilibrium_with": ["the phases into which the crystal would decompose, in its place", "elemental Te", "solid ZnS from the Materials Project", "solid ZnTe from the Materials Project", "solid Li₂S from the Materials Project"]}}, "ground_state": {"method": "r²SCAN+rVV10", "program": "our DFT code", "energy_above_hull_meV_per_atom": 28, "magnetic_order": "none"}, "notes_on_the_results": {"notes": ["Aligned by the mean electrostatic potential, HSE06's valence-band top lies 0.26 eV below r²SCAN+rVV10's, and its conduction-band bottom 0.22 eV above r²SCAN+rVV10's, whose gap is 1.53 eV with the supercell's settings. These values leave out spin–orbit coupling, which narrows the ground state's gap by 0.20 eV. Unless it is said below, a deep level stays put while those edges move, so its depth changes by that edge's shift.", "The level (0/−1) is shallow: no deeper state of its hole was found by a search that began in PBEsol, and a hydrogen-like model with a calculated band mass of 0.37 free-electron masses binds it by roughly 0.047 eV.", "At a charge of −1, it has 1 S at 2.33 Å and 3 Te at 2.67 to 2.70 Å, where Zn had 1 S at 2.33 Å and 3 Te at 2.63 to 2.66 Å.", "These energies put the crystal 28 meV per atom above its competing phases of other formulas, which is within the functional's error, so it is taken as level with them, which narrows the chemical potentials' range or fixes them.", "With the Fermi level at the valence-band top, the formation energy is 3.00 eV at a charge of +1. By these runs that charge is never stable, and in a larger cell the defect may not keep it.", "With the Fermi level less than 1.03 eV below the conduction-band bottom its energy is below zero, so it would form until it had pushed the Fermi level back."]}, "run_times": {"this_property": ["Our DFT code, r²SCAN single point (10 atoms, 36 k-points): 5 s on 4 vCPUs (AMD EPYC 9R45).", "Our DFT code, r²SCAN single point (10 atoms, 200 k-points): 8 s on 16 vCPUs (Intel Xeon).", "Our DFT code, r²SCAN single point with band energies, 3 runs (10 atoms): from 15 s (36 k-points, bands at 4 k-points) to 32 s (36 k-points, bands at 60 k-points) on 4 vCPUs (Intel Xeon), summing to 68 s.", "Our DFT code, HSE06 single point with band energies (10 atoms, 48 k-points, bands at 1 k-point): 57 s on 16 vCPUs (AMD EPYC).", "Our DFT code, r²SCAN DFPT Γ-point phonons, permittivity and Born charges with their ground state (10 atoms, 64 k-points, 432-point k-mesh for the density and further k-points of its own for the field's response): 7 s on one H100 GPU.", "pydefect, finite-size charge corrections, 10 runs: 2 to 3 s each on 4 vCPUs, summing to 26 s.", "Its runs, timed or not, include those on the perfect crystal, and any on an element, but not those behind its hull of competing phases."]}}